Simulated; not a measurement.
{"formula": "Ba3CdTa2O9", "space_group": "P-3m1", "property": "point defect", "of": {"defect": "O vacancy", "site": ["O", "6i", 0.1767, 0.8233, 0.6864]}, "method": {"name": "HSE06 supercell at one k-point, with the atoms held where r²SCAN left them after a search in PBEsol, and corrected for its size", "program": "VASP 6.6.1, with our DFT code for the band gap and the permittivities, and pydefect 0.10.1 for the correction", "known_error": "Seven anion vacancies' levels were 0.5 eV from measured ones on average."}, "notes": ["In such a compound of Ta, HSE06's gap may be too wide as well as too narrow, and the levels' depths err with it.", "The remaining notes are on the crystal's structure and ground state.", "In a wide-gap oxide of Ti, V, Nb, Ta, Mo or W, the gap in r²SCAN is typically 0 to 15% below the measured edge of absorption, by our tests.", "With spin–orbit coupling a gap in r²SCAN is usually too narrow, so it needn't be nearer the real one than the gap without."], "caution": "Some of these results are doubtful; see the notes after them.", "values": {"host_band_gap_eV": 5.09, "stable_charges": [2, 0], "further_charges_may_be_stable": true, "transition_levels": [{"charges": "+2/0", "above_valence_band_eV": 3.41, "below_conduction_band_eV": 1.69}]}, "structure": {"cell": {"a": 5.885, "c": 7.273}, "sites": [["Ba", "1a", 0, 0, 0], ["Ba", "2d", "1/3", "2/3", 0.3369], ["Cd", "1b", 0, 0, 0.5], ["Ta", "2d", "1/3", "2/3", 0.832], ["O", "3e", 0.5, 0, 0], ["O", "6i", 0.1767, 0.8233, 0.6864]], "relaxed_in": "r²SCAN", "starting_structure": "a calculated one from the Materials Project"}, "ground_state": {"method": "r²SCAN", "program": "our DFT code", "energy_above_hull_meV_per_atom": 0, "magnetic_order": "none"}, "notes_on_the_results": {"notes": ["Charges from +2 to −2 were calculated, in a supercell of 90 atoms whose images lie 10.2 Å apart. There, at one mean-value k-point, away from Γ, VASP relaxed 13 defect structures with PBEsol, and then, with r²SCAN, the best at each charge that the defect held. A relaxation stops, often at its first step in the second functional, once it is predicted to gain under 4 meV more in the first or 8 meV in the second, and that gain is counted. One that runs out of steps may have up to 50 meV left. The size correction (after Kumagai and Oba) uses a static permittivity of 32 to 52 by axis. Of two sites it is on the one that is lowest at a charge of +2, by 0.73 eV in PBEsol. Its other charges were started only there, and on another site its levels may differ.", "VASP then ran HSE06 on four of the defect's structures and on the perfect cell, with the atoms held. Those are the states that were stable in r²SCAN or might become so, and the hybrid hasn't tested any other charge. The valence-band top is the perfect cell's highest level, moved by r²SCAN's step from its k-point to the true top, and the gap of 5.1 eV is HSE06's by our DFT code. These values leave out spin–orbit coupling, which narrows the ground state's gap by 0.14 eV.", "A carrier is widely spread in the hybrid. In so small a cell its exchange with itself and the size correction then make its level too deep, so that isn't settled.", "A charge of −1 isn't counted, since its last carriers are probably the band's own, which only so small a cell holds near the defect.", "As the Fermi level rises through the gap, the defect's charge seems to go from +2 to 0, then −1. (+2/0) lies 3.41 eV above the valence-band top and 1.69 eV below the conduction-band bottom. It takes more than one electron at once, but there the charge +1 lies 0.09 eV higher, so near that a negative U isn't shown. (0/−1) isn't settled, and came out 5.05 eV above the valence-band top and 0.04 eV below the conduction-band bottom.", "Counting from the valence-band top, the study from r²SCAN's energies, in the same gap, has (+2/0) at 3.40 eV.", "At a charge of +2, its nearest Ta (at first 1.92 Å away) moves about 0.15 Å outwards, and its nearest Cd (at first 2.25 Å away) moves about 0.05 Å outwards. At a charge of 0, its nearest Ta (at first 1.92 Å away) moves about 0.05 Å outwards, and its nearest Cd (at first 2.25 Å away) moves about 0.85 Å inwards. At a charge of −1, with one unpaired electron and 76% of the atoms' spin on six Ta, its nearest Ta (at first 1.92 Å away) moves about 0.05 Å outwards, and its nearest Cd (at first 2.25 Å away) moves about 0.85 Å inwards.", "At a charge of −1 a carrier has a wide orbital, which in so small a cell gains up to 0.10 eV too much by exchange with itself, so it may be bound that much less."]}, "run_times": {"this_property": ["Our DFT code, r²SCAN single point (15 atoms, 4×4×4 k-mesh): 4 s on 4 vCPUs (AMD EPYC 9R45).", "Our DFT code, HSE06 single point with band energies (15 atoms, 36 k-points, bands at 3 k-points): 76 s on 16 vCPUs (Intel Xeon).", "Our DFT code, r²SCAN single point with band energies (15 atoms, 100 k-points, bands at 4 k-points): 16 s on 4 vCPUs (Intel Xeon).", "Our DFT code, r²SCAN DFPT Γ-point phonons, permittivity and Born charges with their ground state (15 atoms, 4×4×4 k-mesh, further k-points of its own for the field's response): 34 s on 16 vCPUs (AMD EPYC).", "pydefect, finite-size charge corrections, 16 runs: 2 to 4 s each on 4 vCPUs (AMD EPYC), summing to 37 s.", "Its runs, timed or not, include those on the perfect crystal, and the semilocal search for the defect's structures."]}}